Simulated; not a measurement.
{"formula": "FeBrO2", "space_group": "P2/c", "property": "electric field gradients and quadrupole couplings", "method": {"name": "r²SCAN+U (U = 2.5 eV on Fe)", "program": "dft", "known_error": "In our tests on 74 crystals, none a known magnet or with a U, 83 quadrupole couplings lay typically 10% from the measured ones, but small ones can be far off, and in four salts with nearly degenerate d orbitals Fe's Mössbauer splittings were mostly 1.6 to 3 times too large."}, "notes": ["The gradients are for atoms at rest. Vzz is the tensor's principal value of largest size. A coupling is the size of eQVzz/h, for the isotope's tabulated quadrupole moment Q (Stone, IAEA, INDC(NDS)-0833, 2021).", "The gradients are those of the magnetic state, whose order, uneven filling of the orbitals or slight distortion can give a site a gradient or an asymmetry that the structure's symmetry forbids. Where it makes a site's atoms differ, the largest is given. An NQR line leaves out the hyperfine field of that order, which would split it.", "The remaining notes are on the crystal's structure and ground state.", "The crystal's structure is within 0.1 Å of space group C2/m.", "In our tests on oxides, the gap in r²SCAN with a U missed measured ones by 0.5 eV on average, and was about as often too wide as too narrow.", "r²SCAN+U can choose the wrong magnetic order, or give one to a crystal that really has none."], "caution": "The crystal's structure or ground state is in some doubt; see the notes after the results.", "values": {"sites": {"Fe": {"Vzz_1e21_V_per_m2": 6.36, "asymmetry": 0.01}, "Br": {"Vzz_1e21_V_per_m2": 135, "asymmetry": 0.07, "Vzz_axis": "towards a neighbouring O", "isotope": "79Br", "quadrupole_coupling_size_MHz": 1005, "highest_NQR_line_MHz": 503}, "O": {"Vzz_1e21_V_per_m2": 7.03, "asymmetry": 0.19, "isotope": "17O", "quadrupole_coupling_size_MHz": 4.35, "highest_NQR_line_MHz": 1.3}}}, "structure": {"cell": {"a": 6.418, "b": 3.264, "c": 5.567, "beta": 114.56}, "sites": [["Fe", "2e", 0, 0.2461, 0.25], ["Br", "2f", 0.5, 0.2511, 0.25], ["O", "4g", 0.1584, 0.253, 0.9885]], "relaxed_in": "r²SCAN+U (U = 2.5 eV on Fe)", "starting_structure": "a calculated one from the Alexandria database"}, "ground_state": {"method": "r²SCAN+U", "program": "dft", "energy_above_hull_meV_per_atom": 258, "magnetic_order": "antiferromagnetic"}, "notes_on_the_results": {"notes": ["By Löwdin's projections, Br's p orbital along the axis of Vzz holds 0.84 electrons, and the two across it 1.94 each on average. These counts move charge from anions to cations, so they compare only between sites with like neighbours, and to about 0.03 electron. In our tests such counts followed large changes of a gradient, but not always those of about 10%.", "The remaining notes are on the crystal's structure and ground state.", "The crystal's relaxation began in space group R-3m with 4 atoms in the primitive cell, and didn't keep that symmetry.", "The electrons with a U may settle in several states, and this is the lowest that a search found in this cell."]}, "run_times": {"this_property": ["r²SCAN+U single point with electric field gradients (16 atoms, 216 k-points, spin-polarised): 10 s on 16 vCPUs (AMD EPYC).", "r²SCAN+U single point (16 atoms, 216 k-points, spin-polarised): 43 s on 16 vCPUs (Intel Xeon).", "Together these used 14 vCPU-minutes."]}}